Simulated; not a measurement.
{"material": "amorphous SiO₂/largely crystalline HfO₂ with an oxide layer of 75% Nb and 25% Ac", "family": "dipole layers between amorphous silica and largely crystalline hafnia", "design": {"dopant": "Ac", "codopant": "Nb", "share": 75}, "added_cations_1e14_per_cm2": {"Ac": 1.81, "Nb": 5.44}, "method": "Learned potentials made this structure. NEP89 quenched the two films, and PET-MAD relaxed them, and then, with every mass set to 25 u, melted the middle of the stack at 5000 K, held it at 3200 K for 4.5 ps, cooled it to 1400 K in 9 ps and then to 100 K, and relaxed it. r²SCAN at 500 eV (PAW, Γ point, dipole correction) then relaxed it for up to 12 steps, towards 0.12 eV/Å. Atoms tagged 0 stayed where the potentials put them, and those tagged 2 moved as one body. The undoped stacks' and crystalline oxides' values were calculated beforehand in the DFT code, with the same PAW files. A threshold shift is the vacuum step of a blank, which is the same stack with a layer of HfO₂, less this stack's.", "check_against_measurements": "This method missed its check: for six elements, differences between mean shifts were 0.32 V off, where 0.25 was allowed and predicting no change gives 0.44. That supports a large change's direction, and not its size. The other quantities are unchecked. No measured shift was compared for Ac. No measured shift was compared for Nb.", "limits": "There is no silicon channel, gate metal or fixed charge, and the layer was put at the interface by hand. The potentials have no explicit long-range electrostatics. PET-MAD's energies favour large dipoles more than r²SCAN's do, so it probably exaggerates differences between layers. The slab's free faces can set its gap. The melt's height is fixed by an assumed volume for each oxide, which the added thickness mostly repeats.", "note": "This is one small glass. Its step scatters from glass to glass by 0.6 to 1.2 V, depending on the layer, so only the mean of many is a prediction. A state's shares are as the DFT code divides it among the atoms, and another division would give other shares.", "zero_of_the_shifts": "The blank only adds HfO₂ to HfO₂, which should shift nothing, yet its vacuum step lies 0.26 ± 0.05 V from that of the stack with no layer, for an unknown cause. So the zero of these shifts is unsure by about that much, and those from the blank were mostly more negative than the measured ones. This layer's mean shift is negative from the blank and positive from the stack with no layer, so the calculation doesn't show which way it moves a threshold.", "threshold_shift_of_all_cells_V": {"mean": -0.181, "standard_error": 0.074, "cells": 128, "mean_from_the_stack_with_no_layer": 0.084}, "r2SCAN": {"vacuum_step_hafnia_less_silica_eV": -1.23, "slab_gap_eV": 3.031, "highest_filled_state_shares": {"Si": 0.0, "O": 0.95, "Hf": 0.05, "Nb": 0.0, "Ac": 0.0}, "lowest_empty_state_shares": {"Si": 0.0, "O": 0.33, "Hf": 0.05, "Nb": 0.61, "Ac": 0.01}, "threshold_shift_V": -0.702, "largest_force_left_eV_per_angstrom": 0.137, "dopants": {"Ac": {"effective_coordination_number": 4.95, "oxygen_bond_angstrom": 2.505, "share_of_its_oxygens_on_Si": 0.27, "share_of_its_oxygens_on_Hf": 0.73}, "Nb": {"effective_coordination_number": 4.66, "oxygen_bond_angstrom": 1.924, "share_of_its_oxygens_on_Si": 0.11, "share_of_its_oxygens_on_Hf": 0.79}}, "Si_O_Si_bridges": 43, "oxygens_on_one_Si": 10, "O_O_bonds": 0}, "structure_from_the_learned_potentials": {"cell_angstrom": [10.5, 10.5, 30.0], "elements": "Si O O O O Si Si O O O Si O Si O O Si Si O Si Si O O O O O O O Si O O Si O O O O O O O Si O Si Si O O Si O Si O O O O Si O O O O Si O O O Si O O Si O O Si O O Si Si Si O Hf Hf O O O O O O O O Hf O Hf O O O O O Hf O Hf O Hf O O O O O Hf Hf O O Hf Hf O O O O O Hf Hf O O O O Hf Hf O O O O Hf Hf O O O O Hf Hf O O Hf Hf O Hf Hf O O O Hf O Nb O O O O Nb O Nb O O O O O Nb O O O O O O O Ac Nb O Nb Ac", "tags": "00000101101101110010101010110010110000110110010101101101111000011010010022122212111111222121212112212111221211122211112212211211122222211221221111111111111111111111111111", "positions_angstrom": [[2.89, 8.423, 5.883], [7.888, 6.806, 6.231], [8.286, 2.009, 7.209], [9.665, 8.575, 5.735], [4.387, 8.602, 5.307], [1.412, 4.73, 17.715], [6.776, 9.222, 8.764], [4.311, 3.94, 9.526], [2.076, 7.326, 12.1], [8.072, 8.752, 7.9], [2.116, 1.218, 11.676], [10.132, 3.674, 9.879], [1.938, 3.24, 6.95], [7.056, 10.484, 9.733], [6.784, 4.225, 13.138], [9.429, 5.148, 9.927], [1.843, 8.073, 8.424], [3.144, 2.26, 6.47], [7.305, 5.422, 12.229], [1.388, 6.0, 6.424], [5.909, 2.159, 10.619], [4.971, 0.527, 5.717], [2.375, 10.108, 11.719], [1.742, 9.541, 5.525], [0.543, 1.514, 11.321], [8.966, 5.626, 8.419], [0.034, 6.12, 10.676], [7.14, 1.156, 10.849], [0.643, 9.047, 7.882], [0.4, 2.81, 6.645], [10.057, 2.069, 10.139], [2.182, 4.626, 6.187], [2.746, 1.75, 13.084], [8.345, 4.925, 15.91], [7.006, 9.18, 5.472], [5.868, 2.868, 6.162], [1.496, 6.551, 7.956], [10.315, 5.756, 6.127], [2.833, 8.582, 11.383], [6.315, 8.051, 9.792], [8.16, 8.385, 6.306], [7.421, 9.967, 13.266], [8.566, 1.837, 10.654], [10.125, 0.452, 6.255], [8.85, 5.644, 6.796], [4.436, 8.481, 11.598], [0.329, 9.528, 6.345], [2.313, 8.331, 9.888], [4.987, 1.571, 8.221], [2.856, 2.141, 10.568], [7.085, 8.746, 12.243], [9.874, 1.693, 7.227], [9.032, 10.17, 13.688], [7.008, 0.79, 12.419], [2.157, 7.042, 5.447], [6.068, 6.402, 11.832], [5.963, 7.942, 11.371], [2.282, 4.832, 10.889], [0.828, 1.828, 14.813], [5.635, 9.435, 7.637], [4.702, 1.822, 6.628], [6.578, 3.609, 8.523], [3.113, 8.473, 7.5], [1.326, 5.906, 11.673], [8.771, 2.299, 15.356], [1.97, 3.516, 8.534], [2.781, 3.643, 9.921], [10.328, 1.296, 8.711], [8.047, 4.34, 6.331], [5.401, 2.796, 9.244], [7.188, 3.207, 7.053], [5.518, 9.542, 6.024], [3.438, 2.163, 22.865], [10.438, 0.692, 24.258], [3.351, 7.958, 17.028], [6.934, 2.162, 22.87], [5.183, 4.65, 24.635], [5.189, 7.091, 24.686], [5.067, 8.909, 21.113], [5.19, 9.899, 24.631], [4.515, 1.825, 15.405], [2.286, 3.546, 18.302], [0.672, 10.045, 16.135], [3.413, 9.638, 20.164], [2.2, 9.15, 18.363], [7.233, 6.302, 20.976], [10.435, 4.69, 22.678], [10.432, 7.414, 22.873], [10.443, 9.941, 22.674], [8.324, 8.396, 21.012], [1.69, 9.896, 24.629], [1.716, 5.801, 14.946], [3.435, 4.691, 22.679], [3.364, 2.97, 19.921], [10.436, 2.165, 22.872], [6.938, 2.849, 20.044], [9.194, 6.007, 20.596], [3.436, 7.411, 22.875], [8.684, 4.65, 24.634], [2.961, 4.098, 14.897], [6.94, 7.41, 22.867], [10.472, 4.439, 20.604], [6.482, 9.212, 16.448], [5.283, 7.393, 17.137], [1.69, 1.838, 24.681], [3.439, 0.692, 24.256], [9.423, 3.475, 16.88], [8.682, 7.094, 24.693], [7.504, 9.337, 18.284], [10.443, 4.648, 18.518], [4.963, 10.185, 18.944], [3.442, 9.936, 22.674], [6.936, 5.944, 24.262], [8.684, 3.28, 23.16], [7.384, 0.851, 19.942], [5.689, 4.777, 17.068], [1.644, 3.277, 21.011], [2.073, 6.166, 17.404], [6.935, 0.694, 24.261], [8.686, 8.53, 23.158], [5.148, 6.267, 21.419], [1.684, 4.646, 24.634], [8.69, 9.903, 24.626], [5.152, 2.987, 21.029], [8.492, 0.661, 18.162], [1.685, 8.527, 23.158], [8.557, 10.304, 16.321], [2.033, 8.375, 21.034], [2.671, 1.366, 16.8], [5.184, 1.843, 24.688], [5.185, 3.282, 23.16], [5.189, 8.528, 23.159], [1.68, 7.089, 24.687], [6.936, 9.94, 22.677], [10.431, 5.942, 24.263], [6.75, 9.414, 20.15], [1.522, 5.882, 20.536], [1.687, 3.28, 23.158], [3.433, 5.942, 24.265], [6.578, 7.297, 19.405], [8.684, 1.843, 24.687], [6.937, 4.688, 22.679], [1.251, 0.399, 17.912], [7.666, 7.712, 15.736], [3.392, 6.463, 20.835], [6.746, 4.845, 19.573], [8.01, 2.766, 18.19], [0.005, 6.907, 15.285], [6.398, 0.864, 16.934], [8.756, 6.503, 14.977], [2.662, 0.975, 19.585], [4.586, 0.972, 17.399], [8.378, 6.296, 13.162], [6.506, 9.873, 14.564], [1.007, 5.336, 13.147], [10.115, 10.24, 19.014], [2.901, 7.326, 15.223], [9.875, 0.55, 15.193], [4.935, 2.412, 18.565], [0.738, 4.344, 16.238], [3.98, 5.011, 19.512], [10.252, 1.704, 17.398], [8.12, 5.063, 10.874], [8.71, 3.32, 20.972], [4.389, 9.644, 16.475], [10.471, 7.948, 19.828], [2.682, 2.28, 14.902], [3.785, 7.473, 19.283], [5.439, 5.867, 18.452], [6.452, 3.169, 15.145]]}, "structure_after_r2SCAN": {"cell_angstrom": [10.5, 10.5, 30.0], "elements": "Si O O O O Si Si O O O Si O Si O O Si Si O Si Si O O O O O O O Si O O Si O O O O O O O Si O Si Si O O Si O Si O O O O Si O O O O Si O O O Si O O Si O O Si O O Si Si Si O Hf Hf O O O O O O O O Hf O Hf O O O O O Hf O Hf O Hf O O O O O Hf Hf O O Hf Hf O O O O O Hf Hf O O O O Hf Hf O O O O Hf Hf O O O O Hf Hf O O Hf Hf O Hf Hf O O O Hf O Nb O O O O Nb O Nb O O O O O Nb O O O O O O O Ac Nb O Nb Ac", "tags": "00000101101101110010101010110010110000110110010101101101111000011010010022122212111111222121212112212111221211122211112212211211122222211221221111111111111111111111111111", "positions_angstrom": [[2.89, 8.423, 5.883], [7.888, 6.806, 6.231], [8.286, 2.009, 7.209], [9.665, 8.575, 5.735], [4.387, 8.602, 5.307], [0.55, 4.169, 17.726], [6.776, 9.222, 8.764], [4.273, 3.892, 9.603], [1.918, 7.244, 12.102], [8.072, 8.752, 7.9], [2.002, 1.149, 11.708], [10.084, 3.62, 9.866], [1.938, 3.24, 6.95], [7.096, 10.452, 9.729], [6.451, 3.895, 12.778], [9.36, 5.084, 9.909], [1.843, 8.073, 8.424], [3.144, 2.26, 6.47], [7.022, 5.154, 12.003], [1.388, 6.0, 6.424], [5.879, 2.098, 10.605], [4.971, 0.527, 5.717], [2.318, 10.046, 11.771], [1.742, 9.541, 5.525], [0.451, 1.414, 11.305], [8.966, 5.626, 8.419], [-0.089, 6.057, 10.698], [7.11, 1.102, 10.842], [0.643, 9.047, 7.882], [0.4, 2.81, 6.645], [10.0, 2.026, 10.142], [2.182, 4.626, 6.187], [2.452, 1.709, 13.164], [7.412, 4.331, 15.714], [7.006, 9.18, 5.472], [5.868, 2.868, 6.162], [1.496, 6.551, 7.956], [10.315, 5.756, 6.127], [2.685, 8.497, 11.413], [6.235, 8.035, 9.732], [8.16, 8.385, 6.306], [7.102, 9.712, 13.235], [8.524, 1.805, 10.729], [10.125, 0.452, 6.255], [8.85, 5.644, 6.796], [4.285, 8.329, 11.546], [0.329, 9.528, 6.345], [2.202, 8.324, 9.906], [4.987, 1.571, 8.221], [2.78, 2.088, 10.625], [6.826, 8.492, 12.236], [9.874, 1.693, 7.227], [8.65, 9.752, 13.739], [6.859, 0.613, 12.38], [2.157, 7.042, 5.447], [5.83, 6.177, 11.565], [5.769, 7.75, 11.25], [2.159, 4.741, 10.962], [0.318, 1.322, 14.737], [5.635, 9.435, 7.637], [4.702, 1.822, 6.628], [6.578, 3.609, 8.523], [3.113, 8.473, 7.5], [1.17, 5.819, 11.731], [8.137, 1.802, 15.276], [1.97, 3.516, 8.534], [2.724, 3.594, 9.968], [10.328, 1.296, 8.711], [8.047, 4.34, 6.331], [5.39, 2.796, 9.245], [7.188, 3.207, 7.053], [5.518, 9.542, 6.024], [2.511, 1.715, 22.887], [9.51, 0.245, 24.28], [2.64, 7.68, 17.103], [6.006, 1.715, 22.891], [4.255, 4.202, 24.656], [4.261, 6.644, 24.707], [4.188, 8.45, 21.126], [4.262, 9.452, 24.653], [3.91, 1.526, 15.484], [1.341, 2.917, 18.339], [0.067, 9.656, 16.298], [2.547, 9.219, 20.23], [1.435, 8.853, 18.41], [6.302, 5.846, 20.983], [9.507, 4.243, 22.699], [9.505, 6.966, 22.894], [9.516, 9.494, 22.695], [7.401, 7.957, 21.024], [0.763, 9.449, 24.65], [0.948, 5.465, 15.133], [2.508, 4.244, 22.701], [2.48, 2.546, 20.031], [9.508, 1.718, 22.893], [6.057, 2.352, 20.063], [8.27, 5.546, 20.574], [2.509, 6.964, 22.897], [7.756, 4.202, 24.655], [2.2, 3.79, 15.144], [6.013, 6.962, 22.888], [9.537, 3.994, 20.62], [5.905, 8.903, 16.29], [4.382, 6.794, 17.151], [0.763, 1.391, 24.703], [2.511, 0.245, 24.278], [8.524, 3.048, 16.858], [7.754, 6.647, 24.714], [6.684, 8.864, 18.206], [9.571, 4.15, 18.522], [4.091, 9.753, 18.945], [2.515, 9.489, 22.696], [6.009, 5.496, 24.284], [7.757, 2.832, 23.182], [6.546, 0.348, 19.913], [4.839, 4.204, 17.167], [0.726, 2.843, 21.042], [1.261, 5.587, 17.408], [6.008, 0.247, 24.282], [7.758, 8.082, 23.179], [4.208, 5.796, 21.401], [0.756, 4.199, 24.655], [7.762, 9.455, 24.647], [4.271, 2.519, 21.079], [7.716, 0.213, 18.172], [0.758, 8.08, 23.179], [7.913, 9.793, 16.33], [1.137, 7.955, 21.055], [2.044, 0.904, 16.835], [4.256, 1.396, 24.709], [4.258, 2.834, 23.182], [4.262, 8.08, 23.18], [0.752, 6.641, 24.709], [6.009, 9.492, 22.698], [9.504, 5.495, 24.285], [5.838, 8.915, 20.066], [0.599, 5.439, 20.582], [0.759, 2.833, 23.179], [2.506, 5.494, 24.286], [5.682, 6.832, 19.409], [7.756, 1.395, 24.709], [6.01, 4.24, 22.7], [0.529, 0.154, 18.085], [6.724, 7.26, 15.461], [2.456, 6.054, 20.828], [5.841, 4.348, 19.643], [7.259, 2.295, 18.26], [-0.917, 6.341, 15.49], [5.767, 0.486, 16.93], [7.901, 5.973, 14.933], [1.796, 0.567, 19.77], [3.949, 0.596, 17.388], [7.986, 5.968, 13.08], [6.04, 9.852, 14.431], [0.706, 5.26, 13.166], [9.357, 9.899, 19.058], [1.999, 7.066, 15.365], [9.36, 0.137, 15.31], [4.136, 1.932, 18.668], [-0.13, 3.809, 16.244], [3.001, 4.531, 19.535], [9.466, 1.26, 17.304], [7.985, 4.916, 10.732], [7.81, 2.85, 21.01], [3.844, 9.223, 16.425], [9.561, 7.534, 19.854], [2.083, 1.976, 15.026], [2.858, 7.051, 19.291], [4.525, 5.32, 18.445], [5.954, 2.261, 14.392]]}, "run_times": ["melt and quench of 2 cells with the learned potential PET-MAD, 64 runs (170 atoms): 3,037 to 6,193 s each on 4 vCPUs (AMD EPYC, Intel Xeon).", "r²SCAN relaxation, 128 runs (170 atoms): 350 to 2,711 s each on 16 vCPUs (AMD EPYC, Intel Xeon).", "HSE06 single point, 4 runs (170 atoms): 1,071 to 3,193 s each on 16 vCPUs (AMD EPYC, Intel Xeon)."]}